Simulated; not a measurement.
{"formula": "Pb2LaAgS4", "space_group": "Cmcm", "property": "electric field gradients and quadrupole couplings", "method": {"name": "r²SCAN+rVV10", "program": "dft", "known_error": "In our tests on 74 crystals, 83 quadrupole couplings of various elements lay typically 10% from the measured ones, and within 25% four times in five, though small ones can be far off."}, "notes": ["The gradients are for atoms at rest. Vzz is the tensor's principal value of largest size. A coupling is the size of eQVzz/h, for the isotope's tabulated quadrupole moment Q (Stone, IAEA, INDC(NDS)-0833, 2021). A site's number counts its element's sites in the structure's order.", "Spin–orbit coupling is left out, which can move the gradients at and beside Pb. In our tests it moved some heavy elements' by next to nothing, and Bi's in Bi₂Se₃ by over half.", "We haven't compared a gradient at Pb with measurement, so the known error doesn't cover it.", "The remaining notes are on the crystal's structure and ground state.", "r²SCAN+rVV10 puts Cu's and Ag's filled d levels too high, so such a compound's gap is typically 0.6 to 1.1 eV too narrow, and can close.", "With spin–orbit coupling a gap in r²SCAN+rVV10 is usually too narrow, so it needn't be nearer the real one than the gap without."], "caution": "Some of these results are doubtful; see the notes after them.", "structure": {"cell": {"a": 4.058, "b": 13.685, "c": 14.298}, "sites": [["Ag", "4c", 0, 0.1485, 0.25], ["Pb", "8f", 0, 0.3693, 0.5553], ["La", "4c", 0, 0.8832, 0.25], ["S", "4a", 0, 0, 0], ["S", "4c", 0, 0.5347, 0.25], ["S", "8f", 0, 0.2888, 0.1289]], "relaxed_in": "r²SCAN+rVV10", "starting_structure": "a calculated one from the Alexandria database"}, "values": {"sites": {"Ag": {"Vzz_1e21_V_per_m2": -4.54, "asymmetry": 0.65}, "Pb": {"Vzz_1e21_V_per_m2": -1.08, "asymmetry": 0.84}, "La": {"Vzz_1e21_V_per_m2": -13.6, "asymmetry": 0.33, "Vzz_axis": "along a", "isotope": "139La", "quadrupole_coupling_size_MHz": 67.5, "highest_NQR_line_MHz": 14.3}, "S1": {"Vzz_1e21_V_per_m2": -7.22, "asymmetry": 0.21, "isotope": "33S", "quadrupole_coupling_size_MHz": 12.1, "highest_NQR_line_MHz": 6.1}, "S2": {"Vzz_1e21_V_per_m2": -2.69, "asymmetry": 0.57, "isotope": "33S", "quadrupole_coupling_size_MHz": 4.51, "highest_NQR_line_MHz": 2.37}, "S3": {"Vzz_1e21_V_per_m2": 3.87, "asymmetry": 0.52, "isotope": "33S", "quadrupole_coupling_size_MHz": 6.49, "highest_NQR_line_MHz": 3.39}}}, "ground_state": {"method": "r²SCAN+rVV10", "program": "dft", "energy_above_hull_meV_per_atom": 62, "magnetic_order": "none"}, "notes_on_the_results": {"notes": ["Where the asymmetry is near 1, Vzz's sign and axis say little."]}, "run_times": {"this_property": ["r²SCAN+rVV10 single point with electric field gradients (16 atoms, 96 k-points): 64 s on 4 vCPUs (Intel Xeon)."]}}